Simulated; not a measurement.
{"formula": "USb2O6", "space_group": "C2/m", "property": "infrared spectrum", "method": {"name": "r²SCAN+rVV10, from the harmonic vibrations at Γ and the Born charges, with the response to a field in r²SCAN", "program": "dft", "known_error": "In our tests of r²SCAN on 200 measured infrared and Raman lines of 41 crystals, half of the frequencies were within 1.6% and nine in ten within 7%, soft ones worst, but no intensity was compared with a measurement."}, "notes": ["By symmetry, the optical modes are 8Ag + 4Bg, seen in Raman spectra alone; and 4Au + 8Bu, seen in infrared spectra alone.", "Only a few kinds of bond are examined in naming a mode's motion, so it may also stretch others.", "The lines are at their harmonic, transverse frequencies. Stability away from Γ wasn't calculated. Intensities are areas, averaged over directions and for a mole of the formula as it's written. A relative one has the largest as 100, and is null where symmetry forbids the line. Brackets give the direction of the field that is absorbed. Only the main shares of the kinetic energy are given.", "In our test on UO₂F₂, two programs' U–O stretches differed by 5 to 7%.", "The values leave out spin–orbit coupling.", "The remaining notes are on the crystal's structure and ground state.", "Where empty 5f levels set the gap, that in r²SCAN+rVV10 can be far narrower than a hybrid functional's, and we haven't tested it against measurement.", "With spin–orbit coupling a gap in r²SCAN+rVV10 is usually too narrow, so it needn't be nearer the real one than the gap without."], "values": {"infrared_active_lines": 12, "strongest_line_cm-1": 238, "its_intensity_km_per_mol": 2155, "total_intensity_km_per_mol": 9156, "highest_polar_longitudinal_frequency_cm-1": 901, "lines": [{"frequency_cm-1": 94, "symmetry": "Au (∥ b)", "relative_intensity": 1, "raman_active": false, "kinetic_energy": "Sb 52%, U 44%"}, {"frequency_cm-1": 95, "symmetry": "Bu (⊥ b)", "relative_intensity": 4, "raman_active": false, "kinetic_energy": "Sb 47%, U 36%, O 17%"}, {"frequency_cm-1": 114, "symmetry": "Bg", "relative_intensity": null, "raman_active": true, "kinetic_energy": "Sb 99%"}, {"frequency_cm-1": 134, "symmetry": "Bu (⊥ b)", "relative_intensity": 6, "raman_active": false, "kinetic_energy": "U 46%, O 28%, Sb 26%"}, {"frequency_cm-1": 147, "symmetry": "Ag", "relative_intensity": null, "raman_active": true, "kinetic_energy": "O 84%, Sb 16%"}, {"frequency_cm-1": 154, "symmetry": "Ag", "relative_intensity": null, "raman_active": true, "kinetic_energy": "Sb 77%, O 23%"}, {"frequency_cm-1": 208, "symmetry": "Bu (⊥ b)", "relative_intensity": 7, "raman_active": false, "kinetic_energy": "O 87%"}, {"frequency_cm-1": 216, "symmetry": "Bg", "relative_intensity": null, "raman_active": true, "kinetic_energy": "O 100%"}, {"frequency_cm-1": 222, "symmetry": "Ag", "relative_intensity": null, "raman_active": true, "kinetic_energy": "Sb 81%, O 19%"}, {"frequency_cm-1": 238, "symmetry": "Au (∥ b)", "relative_intensity": 100, "raman_active": false, "kinetic_energy": "O 83%"}, {"frequency_cm-1": 248, "symmetry": "Bu (⊥ b)", "relative_intensity": 6, "raman_active": false, "kinetic_energy": "O 84%"}, {"frequency_cm-1": 273, "symmetry": "Ag", "relative_intensity": null, "raman_active": true, "kinetic_energy": "O 88%"}, {"frequency_cm-1": 298, "symmetry": "Au (∥ b)", "relative_intensity": 72, "raman_active": false, "kinetic_energy": "O 97%"}, {"frequency_cm-1": 318, "symmetry": "Ag", "relative_intensity": null, "raman_active": true, "kinetic_energy": "O 91%"}, {"frequency_cm-1": 351, "symmetry": "Bu (⊥ b)", "relative_intensity": 18, "raman_active": false, "kinetic_energy": "O 80%, Sb 17%"}, {"frequency_cm-1": 374, "symmetry": "Bg", "relative_intensity": null, "raman_active": true, "kinetic_energy": "O 100%"}, {"frequency_cm-1": 466, "symmetry": "Au (∥ b)", "relative_intensity": 0, "raman_active": false, "kinetic_energy": "O 100%"}, {"frequency_cm-1": 474, "symmetry": "Bu (⊥ b)", "relative_intensity": 73, "raman_active": false, "kinetic_energy": "O 90%"}, {"frequency_cm-1": 536, "symmetry": "Ag", "relative_intensity": null, "raman_active": true, "kinetic_energy": "O 99%"}, {"frequency_cm-1": 601, "symmetry": "Bg", "relative_intensity": null, "raman_active": true, "kinetic_energy": "O 100%"}, {"frequency_cm-1": 603, "symmetry": "Bu (⊥ b)", "relative_intensity": 61, "raman_active": false, "kinetic_energy": "O 93%"}, {"frequency_cm-1": 664, "symmetry": "Ag", "relative_intensity": null, "raman_active": true, "kinetic_energy": "O 97%"}, {"frequency_cm-1": 797, "symmetry": "Ag", "relative_intensity": null, "raman_active": true, "kinetic_energy": "O 98%", "motion": "stretches U–O"}, {"frequency_cm-1": 803, "symmetry": "Bu (⊥ b)", "relative_intensity": 78, "raman_active": false, "kinetic_energy": "O 87%", "motion": "stretches U–O"}]}, "structure": {"cell": {"a": 13.542, "b": 3.975, "c": 5.054, "beta": 103.96}, "sites": [["U", "2a", 0, 0, 0], ["Sb", "4i", 0.3085, 0, 0.2646], ["O", "4i", 0.0837, 0, 0.3402], ["O", "4i", 0.1962, 0, 0.9039], ["O", "4i", 0.4321, 0, 0.1277]], "relaxed_in": "r²SCAN+rVV10", "starting_structure": "a measured one from the Crystallography Open Database"}, "ground_state": {"method": "r²SCAN+rVV10", "program": "dft", "energy_above_hull_meV_per_atom": 7, "magnetic_order": "none"}, "notes_on_the_results": {"notes": ["The Born charges, as means over directions and each element's atoms, are 6.27 for U, 3.98 for Sb and −2.37 for O. A line's dipole needn't follow from the mean Born charges, since their principal values run from 4.77 to 7.09 for U and from −3.94 to −0.69 for O."]}, "run_times": {"this_property": ["r²SCAN+rVV10 finite-difference Γ-point phonons with their ground state (9 atoms, 200 k-points): 4.3 min on 16 vCPUs (AMD EPYC).", "r²SCAN DFPT permittivity and Born charges with their ground state (9 atoms, 200 k-points, 800-point k-mesh for the field's response in a reduced basis, 1,120-point k-mesh for the sum of the electric susceptibility): 1.8 min on 16 vCPUs (AMD EPYC).", "Together these used 99 vCPU-minutes."]}}